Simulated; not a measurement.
{"formula": "CoFeCrO4", "space_group": "Imma", "property": "electric field gradients and quadrupole couplings", "method": {"name": "r²SCAN+U (U = 2.3 eV on Co, 2.5 eV on Fe and 1 eV on Cr)", "program": "dft", "known_error": "In our tests on 74 crystals, none a known magnet or with a U, 83 quadrupole couplings lay typically 10% from the measured ones, but small ones can be far off, and in four salts with nearly degenerate d orbitals Fe's Mössbauer splittings were mostly 1.6 to 3 times too large."}, "notes": ["The gradients are for atoms at rest. Vzz is the tensor's principal value of largest size. A coupling is the size of eQVzz/h, for the isotope's tabulated quadrupole moment Q (Stone, IAEA, INDC(NDS)-0833, 2021). A site's number counts its element's sites in the structure's order.", "The gradients are those of the magnetic state, whose order, uneven filling of the orbitals or slight distortion can give a site a gradient or an asymmetry that the structure's symmetry forbids. Where it makes a site's atoms differ, the largest is given. An NQR line leaves out the hyperfine field of that order, which would split it.", "The remaining notes are on the crystal's structure and ground state.", "In our tests on oxides, the gap in r²SCAN with a U missed measured ones by 0.5 eV on average, and was about as often too wide as too narrow.", "r²SCAN+U can choose the wrong magnetic order, or give one to a crystal that really has none."], "caution": "Some of these results are doubtful; see the notes after them.", "values": {"sites": {"Co": {"Vzz_1e21_V_per_m2": 9.87, "asymmetry": 0.7, "Vzz_axis": "at 53° to its shortest bond (to O)", "isotope": "59Co", "quadrupole_coupling_size_MHz": 100, "highest_NQR_line_MHz": 20.4}, "Fe": {"Vzz_1e21_V_per_m2": 0.53, "asymmetry": 0.26}, "Cr": {"Vzz_1e21_V_per_m2": 1.15, "asymmetry": 0.86, "isotope": "53Cr", "quadrupole_coupling_size_MHz": 4.17, "highest_NQR_line_MHz": 2.33}, "O1": {"Vzz_1e21_V_per_m2": 2.62, "asymmetry": 0.49, "isotope": "17O", "quadrupole_coupling_size_MHz": 1.62, "highest_NQR_line_MHz": 0.467}, "O2": {"Vzz_1e21_V_per_m2": 2.93, "asymmetry": 0.71, "isotope": "17O", "quadrupole_coupling_size_MHz": 1.82, "highest_NQR_line_MHz": 0.504}}}, "structure": {"cell": {"a": 5.852, "b": 5.922, "c": 8.415}, "sites": [["Co", "4c", 0.25, 0.25, 0.25], ["Fe", "4e", 0, 0.25, 0.6331], ["Cr", "4a", 0, 0, 0], ["O", "8h", 0, 0.0067, 0.2355], ["O", "8i", 0.23, 0.25, -0.0006]], "relaxed_in": "r²SCAN+U (U = 2.3 eV on Co, 2.5 eV on Fe and 1 eV on Cr)", "starting_structure": "a calculated one from the Materials Project"}, "ground_state": {"method": "r²SCAN+U", "program": "dft", "energy_above_hull_meV_per_atom": 15, "magnetic_order": "ferrimagnetic"}, "notes_on_the_results": {"notes": ["By Löwdin's projections, Co's d orbitals hold 7.25 electrons, and dxy + dx²−y² − (dxz + dyz)/2 − dz² is +0.36, with z along the axis of Vzz. These counts move charge from anions to cations, so they compare only between sites with like neighbours, and to about 0.03 electron. A positive imbalance makes Vzz more positive, but uneven p orbitals, which aren't counted, often outweigh it.", "Where the asymmetry is near 1, Vzz's sign and axis say little.", "The remaining notes are on the crystal's structure and ground state.", "Another structure of this formula, one from OQMD in space group P4_122, lies 7 meV per atom below the crystal.", "The electrons with a U may settle in several states, and this is the lowest that a search found in this cell."]}, "run_times": {"this_property": ["r²SCAN+U single point with electric field gradients (14 atoms, 300 k-points, spin-polarised): 22 s on 16 vCPUs (AMD EPYC).", "r²SCAN+U single point (14 atoms, 300 k-points, spin-polarised): 26 s on 16 vCPUs (AMD EPYC).", "Together these used 13 vCPU-minutes."]}}